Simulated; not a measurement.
{"formula": "C10H12Cl2CuO6", "space_group": "C2/c", "property": "refractive index and optical absorption", "method": {"name": "r²SCAN+rVV10 by independent particles, moved to HSE06's gap, without excitons, local fields, phonons or spin–orbit coupling", "program": "dft", "known_error": "We have no test on magnets, and in our tests on 54 other crystals with direct gaps over 1.2 eV, it missed the refractive index measured below the gap by 3% on average."}, "notes": ["The onsets share the error of HSE06's gap. In our tests on nine magnetic oxides of copper, HSE06's gap was always wider than the measured one, by 1.4 eV on average.", "The remaining notes are on the crystal's structure and ground state.", "r²SCAN binds monovalent Cu in oxides too weakly against divalent Cu and the metal, by about 0.1 eV for each Cu atom in our test against measurement. So it makes Cu₂O unstable against CuO and Cu, though the real one is stable. r²SCAN binds monovalent Cu in halides too weakly against divalent Cu and the metal, by 0.3 to 0.5 eV for each Cu atom in our tests against measurement. So it makes the real CuCl, CuBr and CuI unstable, and halides with less Cu too stable.", "Without a U, the gap in r²SCAN+rVV10 of a compound with moments on an open d shell can be several times too narrow.", "r²SCAN+rVV10 can choose the wrong magnetic order, or give one to a crystal that really has none."], "caution": "Some of these results are doubtful; see the notes after them.", "structure": {"cell": {"a": 17.075, "b": 7.626, "c": 9.987, "beta": 108.81}, "sites": [["Cu", "4e", 0, 0.057, 0.25], ["H", "8f", 0.098, 0.0835, 0.0753], ["H", "8f", 0.129, 0.2166, 0.6567], ["H", "8f", 0.1948, 0.113, 0.8109], ["H", "8f", 0.2026, 0.0772, 0.5094], ["H", "8f", 0.2258, 0.3072, 0.3506], ["H", "8f", 0.2672, 0.0392, 0.1576], ["C", "8f", 0.0303, 0.2861, 0.8244], ["C", "8f", 0.0305, 0.3972, 0.3246], ["C", "8f", 0.0603, 0.4439, 0.8913], ["C", "8f", 0.1668, 0.0998, 0.6964], ["C", "8f", 0.2316, 0.0814, 0.6241], ["O", "8f", 0.0502, 0.1358, 0.8794], ["O", "8f", 0.05, 0.2483, 0.3799], ["O", "8f", 0.115, 0.0524, 0.1752], ["Cl", "8f", 0.1307, 0.4424, 0.0589]], "relaxed_in": "r²SCAN+rVV10", "starting_structure": "a measured one from the Crystallography Open Database"}, "values": {"refractive_index_at_long_wavelengths": 1.83, "electronic_permittivity": 3.35, "refractive_index_at_589_nm": 1.98, "refractive_index_at_589_nm_by_polarisation": {"at 17° from a": 1.66, "at 36° from c": 1.81, "along b": 2.4}, "birefringence_at_long_wavelengths": 0.566, "birefringence_at_589_nm": 0.739, "abbe_number": null, "onset_of_direct_absorption_at_1_per_μm_eV": 2.19, "onset_above_band_gap_eV": 0.11, "onset_of_direct_absorption_at_10_per_μm_eV": 3.0, "direct_absorption_at_589_nm_per_μm": 0.0055, "efficiency_of_an_ideal_solar_cell_0.5_μm_thick_by_direct_absorption_percent": 11.9}, "ground_state": {"method": "r²SCAN+rVV10", "program": "dft", "energy_above_hull_meV_per_atom": 262, "magnetic_order": "antiferromagnetic"}, "notes_on_the_results": {"notes": ["Every transition is moved up by 1.16 eV, which makes the least direct gap 2.09 eV, as in HSE06. That is also its band gap, to within 0.02 eV.", "The transition across r²SCAN+rVV10's least direct gap is forbidden or nearly so: its Kane energy 2|p|²/m is under 0.01 eV. The first transition at that point whose mean Kane energy is 1 eV or more lies 0.91 eV higher.", "Some polarisation reaches 1 per μm at 2.16 eV, and at 2.60 eV all of them do, a spread of 0.43 eV. The first polarisation lies at 24° from a and the last nearly perpendicular to the bc plane, 49° apart. In between, the strongest absorption falls back to 0.20 per μm, at 2.42 eV.", "Up to 9 eV, the mean ε₂, smoothed by 0.1 eV, has peaks of 4.4 at 3.3 eV, 4.5 at 6.2 eV, 0.85 at 6.9 eV and 2.2 at 8.8 eV.", "Light of 589 nm lies above the direct gap, so the index there is the real part of a complex one, which we haven't tested and which can change fast with the wavelength. The mean index rises by 0.2423 from 656 to 486 nm, for an Abbe number of 4.1, which doesn't count, since the crystal absorbs at or near those wavelengths.", "Sunlight (AM1.5G) offers 12.8 mA/cm² above the band gap of 2.08 eV, of which a film 500 nm thick on a mirror, with no reflection at its front, absorbs 7.3. With only the radiative loss of a perfect absorber with that gap, a film's efficiency would be 11.9%. That is as uncertain as the absorption near the edge.", "The shift exceeds the gap that it corrects, so the strength of the absorption near the edge is uncertain. Where that absorption is strong, the index is uncertain too, even at long wavelengths. In a magnet one shift for all transitions is crude, and those within an ion's own shell, which colour many such crystals, are missing. Local fields would lower the index and the absorption most for light polarised perpendicular to its chains.", "The remaining notes are on the crystal's structure and ground state.", "Its volume ends 8% smaller than in the measured structure from which it began. The calculation leaves out thermal and zero-point expansion."]}, "run_times": {"this_property": ["HSE06 single point with band energies (124 atoms, 4 k-points, bands at 6 k-points, spin-polarised): 3.4 min on 32 vCPUs (AMD EPYC).", "r²SCAN+rVV10 single point with independent-particle optics (124 atoms, 50 k-points, 297 empty bands, k·p interpolation between the k-points, spin-polarised): 3.9 h on 32 vCPUs (AMD EPYC).", "r²SCAN+rVV10 single point with independent-particle optics (124 atoms, 50 k-points, 1 k-point for the optics, 147 empty bands, spin-polarised): 7.3 min on 16 vCPUs (AMD EPYC).", "Together these used 128 vCPU-hours."]}}